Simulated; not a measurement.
{"series": "Core levels of the products of the adsorption of light diatomic gases on bare cubic TaN(100), distorted", "what_changes": "the molecule", "about": "These values are gathered from the members' own records, and the series may have further members that aren't given here. A pair of members is compared in the methods that have both. The methods disagree on it if two put it in opposite orders, each by more than any stated margin, and it's otherwise too close to tell if one is within that margin. Signs are counted likewise. A percentage is null where the mean size is within the margin. Agreement between methods doesn't show that they're right.", "quantities": [{"quantity": "O 1s binding energy from the Fermi level, in eV", "methods_and_checks": ["Plane-wave PAW DFT in VASP 6.6.1, as the difference of total energies with and without a core hole, corrected on a surface for the hole's periodic images. Each functional takes the same structure, which r²SCAN+rVV10 in our DFT code relaxed, mostly from a learned potential's proposal. Each element's binding energies are tied to one measured line, so the functionals' agreement on their size shows little, and it's their changes between members that test them. The runs have a frozen core, and on our test molecules r²SCAN's 2p shifts of Al, Si, P and S were on average 6 to 7% larger than all-electron PySCF's, by up to 0.6 eV, and some metals' were off by as large a share or more. A small shift whose initial- and final-state parts nearly cancel can be off by a larger one. A member with unlike atoms of an element gives the sort that its note names. Unless the quantity names an element, that atom can be of another element from one member to the next, as the one that binds comes first. Outside metals each face has its own zero, its vacuum level, so a change of binding energy between faces includes that of their potentials, and spectra wouldn't show it as it stands. Members can differ in their site and coverage, and their own records have the known errors."], "members": [{"member": "CO", "note": "1s of O in CO, bonded to C, and to Ta of the surface; its own record has a doubt; its sort is unchecked against measurements. Here the slab is probably too thin or too distorted, so Ta's lines may be off by 0.8 eV, which can be most of a shift, and others are less sure.", "r²SCAN": 533.71, "RPBE": 533.49, "PBEsol": 533.54}, {"member": "O2", "note": "1s of O, bonded to Ta of the surface; its own record has a doubt; its sort is unchecked against measurements. Here the slab is probably too thin or too distorted, so Ta's lines may be off by 0.8 eV, which can be most of a shift, and others are less sure.", "r²SCAN": 530.04, "RPBE": 530.01, "PBEsol": 530.11}], "agreement": {"margin": 0.1, "all methods": {"on_each_member's_sign": {"agree": 2, "disagree": 0}, "on_each_pair's_order": {"agree": 1, "disagree": 0}}, "RPBE against r²SCAN": {"on_each_member's_sign": {"agree": 2, "disagree": 0}, "on_each_pair's_order": {"agree": 1, "disagree": 0}, "mean_difference": -0.125, "mean_absolute_difference_as_percent_of_the_mean_size": 0.0, "mean_absolute_difference_in_changes_between_members_as_percent_of_their_mean_size": 5.2}, "PBEsol against r²SCAN": {"on_each_member's_sign": {"agree": 2, "disagree": 0}, "on_each_pair's_order": {"agree": 1, "disagree": 0}, "mean_difference": -0.05, "mean_absolute_difference_as_percent_of_the_mean_size": 0.0, "mean_absolute_difference_in_changes_between_members_as_percent_of_their_mean_size": 6.5}}}, {"quantity": "shift from the substrate's own line, of a surface atom that the species has changed, in eV", "methods_and_checks": ["Plane-wave PAW DFT in VASP 6.6.1, as the difference of total energies with and without a core hole, corrected on a surface for the hole's periodic images. Each functional takes the same structure, which r²SCAN+rVV10 in our DFT code relaxed, mostly from a learned potential's proposal. Each element's binding energies are tied to one measured line, so the functionals' agreement on their size shows little, and it's their changes between members that test them. The runs have a frozen core, and on our test molecules r²SCAN's 2p shifts of Al, Si, P and S were on average 6 to 7% larger than all-electron PySCF's, by up to 0.6 eV, and some metals' were off by as large a share or more. A small shift whose initial- and final-state parts nearly cancel can be off by a larger one. A member with unlike atoms of an element gives the sort that its note names. Unless the quantity names an element, that atom can be of another element from one member to the next, as the one that binds comes first. Outside metals each face has its own zero, its vacuum level, so a change of binding energy between faces includes that of their potentials, and spectra wouldn't show it as it stands. Members can differ in their site and coverage, and their own records have the known errors."], "members": [{"member": "CO", "note": "4f7/2 of surface Ta bonded to 5 N, and to O of the species; its own record has a doubt; its sort is unchecked against measurements. Here the slab is probably too thin or too distorted, so Ta's lines may be off by 0.8 eV, which can be most of a shift, and others are less sure.", "r²SCAN": -0.04, "RPBE": -0.08, "PBEsol": -0.09}, {"member": "O2", "note": "4f7/2 of surface Ta bonded to 5 N, and to O of the species; its own record has a doubt; its sort is unchecked against measurements. Here the slab is probably too thin or too distorted, so Ta's lines may be off by 0.8 eV, which can be most of a shift, and others are less sure.", "r²SCAN": 0.51, "RPBE": 0.39, "PBEsol": 0.35}], "agreement": {"margin": 0.1, "all methods": {"on_each_member's_sign": {"agree": 1, "disagree": 0, "too_close_to_tell": 1}, "on_each_pair's_order": {"agree": 1, "disagree": 0}}, "RPBE against r²SCAN": {"on_each_member's_sign": {"agree": 1, "disagree": 0, "too_close_to_tell": 1}, "on_each_pair's_order": {"agree": 1, "disagree": 0}, "mean_difference": -0.08, "mean_absolute_difference_as_percent_of_the_mean_size": 29.1, "mean_absolute_difference_in_changes_between_members_as_percent_of_their_mean_size": 14.5}, "PBEsol against r²SCAN": {"on_each_member's_sign": {"agree": 1, "disagree": 0, "too_close_to_tell": 1}, "on_each_pair's_order": {"agree": 1, "disagree": 0}, "mean_difference": -0.105, "mean_absolute_difference_as_percent_of_the_mean_size": 38.2, "mean_absolute_difference_in_changes_between_members_as_percent_of_their_mean_size": 20.0}}}]}